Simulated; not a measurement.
{"formula": "AgVO2(IO3)2", "space_group": "Pccn", "property": "relaxed structure and ground state", "method": {"name": "SCAN", "program": "VASP 6.6.1", "in_general": "The crystal is relaxed with density functional theory in VASP, a plane-wave PAW code, using SCAN, a meta-GGA functional, with spin. DFT starts from a learned potential's guess (PET-MAD or PET-OMat) where that lies near the starting structure, and from the starting structure too where the guess goes far. A few collinear magnetic orders are tried wherever a moment survives, and the relaxation keeps the starting symmetry unless such an order lowers it. All this is at 0 K, for perfectly ordered crystals, without zero-point energy, spin–orbit coupling, a Hubbard U or long-range dispersion forces. VASP gives the energies, forces and stresses, and our own optimiser moves the atoms and the cell, with the stress corrected for the finite cutoff."}, "structure": {"cell": {"a": 10.643, "b": 17.661, "c": 14.062}, "sites": [["Ag", "8e", 0.2378, 0.1395, 0.2419], ["Ag", "8e", 0.2494, 0.1336, 0.0121], ["V", "8e", 0.231, 0.6075, 0.2373], ["V", "8e", 0.2363, 0.6121, 0.9931], ["I", "8e", -0.0044, 0.5112, 0.3778], ["I", "8e", 0.0079, 0.2158, 0.6236], ["I", "8e", 0.0166, 0.7075, 0.6242], ["I", "8e", 0.0405, 0.0173, 0.3746], ["O", "8e", 0.0685, 0.1192, 0.6218], ["O", "8e", 0.0821, 0.1017, 0.1199], ["O", "8e", 0.1016, 0.1342, 0.8802], ["O", "8e", 0.1052, 0.1116, 0.3804], ["O", "8e", 0.1056, 0.2443, 0.7262], ["O", "8e", 0.1082, 0.6633, 0.7231], ["O", "8e", 0.1074, 0.2499, 0.0269], ["O", "8e", 0.1056, 0.5313, 0.2756], ["O", "8e", 0.1143, 0.5236, 0.4723], ["O", "8e", 0.1206, 0.6722, 0.5282], ["O", "8e", 0.1235, 0.6695, 0.0205], ["O", "8e", 0.1325, 0.5199, 0.9781], ["O", "8e", 0.1394, 0.5128, 0.7757], ["O", "8e", 0.1382, 0.6773, 0.2217], ["O", "8e", 0.244, 0.6269, 0.8742], ["O", "8e", 0.2469, 0.5692, 0.1257]], "relaxed_in": "SCAN", "starting_structure": "a measured one from the Crystallography Open Database", "before_relaxation": {"space_group": "Pccn", "cell": {"a": 10.709, "b": 17.599, "c": 14.286}, "sites": [["Ag", "8e", 0.2408, 0.135, 0.2419], ["Ag", "8e", 0.2472, 0.1305, 0.0127], ["V", "8e", 0.2363, 0.605, 0.2347], ["V", "8e", 0.2375, 0.6113, 0.9906], ["I", "8e", 0.0036, 0.5125, 0.3763], ["I", "8e", 0.014, 0.217, 0.6242], ["I", "8e", 0.0176, 0.7065, 0.6231], ["I", "8e", 0.0403, 0.0181, 0.3755], ["O", "8e", 0.0689, 0.1196, 0.6229], ["O", "8e", 0.0716, 0.1034, 0.1226], ["O", "8e", 0.1015, 0.1341, 0.8796], ["O", "8e", 0.1036, 0.1126, 0.3793], ["O", "8e", 0.107, 0.2466, 0.7253], ["O", "8e", 0.1085, 0.6657, 0.7213], ["O", "8e", 0.1101, 0.2498, 0.0274], ["O", "8e", 0.112, 0.5272, 0.2759], ["O", "8e", 0.1161, 0.5231, 0.4722], ["O", "8e", 0.1189, 0.6729, 0.5283], ["O", "8e", 0.1263, 0.6679, 0.024], ["O", "8e", 0.1288, 0.5194, 0.9771], ["O", "8e", 0.1345, 0.5142, 0.778], ["O", "8e", 0.1404, 0.674, 0.2209], ["O", "8e", 0.242, 0.6294, 0.8755], ["O", "8e", 0.2495, 0.5663, 0.1263]]}}, "values": {"volume_Å3_per_atom": 13.77, "density_g_per_cm3": 5.43, "formation_energy_eV_per_atom": -0.971, "band_gap_eV": 1.41, "least_direct_gap_eV": 1.41, "magnetic_order": "none"}, "measured": ["The calculation began from the structure of COD 7024505 (Sun et al., Dalton transactions (Cambridge, England : 2003), 2010, doi:10.1039/b917907k)."], "notes_on_the_results": {"notes": ["Relaxed AgVO₂(IO₃)₂: space group Pccn, 192 atoms in the primitive cell, 13.77 Å³ per atom, 5.43 g/cm³", "Neighbours: Ag1 has 7 O at 2.46 to 2.93 Å [1 more O at 3.48 Å]. Ag2 has 6 O at 2.41 to 2.57 Å [distorted AgO₆ trigonal prism; 1 more O at 3.03 Å]. V1 has 6 O (2 at 1.60 to 1.72, 3 at 1.97 to 1.99 and 1 at 2.23 Å, the nearest two 104° apart) [VO₆ octahedron, uneven bonds, angles 79 to 104°]. V2 has 6 O (2 at 1.62 to 1.69 and 4 at 1.92 to 2.25 Å, the nearest two 100° apart) [VO₆ octahedron, uneven bonds, angles 79 to 100°]. I1 has 4 O (3 at 1.80 to 1.89 and 1 at 2.49 Å) [IO₃ trigonal pyramid]. I2, I3 and I4 have 3 O at 1.80 to 1.87 Å [IO₃ trigonal pyramid]. O1, O2, O3, O4, O5 and O7 have 1 I at 1.80 to 1.85 Å and 2 Ag at 2.41 to 2.69 Å. O6, O8, O10 and O12 have 1 I at 1.85 to 1.89 Å and 1 V at 1.92 to 1.99 Å (I–O–V 132 to 148°). O9 has 2 I at 1.85 and 2.49 Å and 1 V at 2.25 Å. O11 and O14 have 1 V at 1.60 to 1.62 Å. O13 has 1 I at 1.82 Å, 1 V at 2.23 Å (I–O–V 139°) and 1 Ag at 2.93 Å. O15 has 2 V at 1.69 and 1.97 Å (160° apart). O16 has 2 V at 1.72 and 2.02 Å (134° apart). The shortest Ag–Ag distance is 3.24 Å and V–V 3.44 Å.", "DFT ends in this structure from the starting structure.", "Formation energy: −0.971 eV per atom, from fcc Ag (space group Fm-3m), bcc V (space group Im-3m, ferromagnetic in SCAN, unlike the real metal), solid I₂ (space group Cmce) and O₂ molecules.", "Magnetism: no moments survive from a start with parallel spins.", "Band gap (SCAN): 1.41 eV, direct, at Γ."]}, "run_times": {"this_calculation": ["The learned potential PET-OMat, first guess at the structure, which DFT may not use (192 atoms): 44 s on 4 vCPUs (AMD EPYC).", "VASP, SCAN single point, out of memory (192 atoms, 4 k-points, spin-polarised, light settings): 2.2 h on 32 vCPUs (AMD EPYC).", "VASP, check of an input that wasn't run, unfinished: 1 s on 32 vCPUs (AMD EPYC).", "VASP, SCAN single point, 3 runs (192 atoms): from 3.2 h (4 k-points, spin-polarised, light settings) to 9.9 h (12 k-points) on 32 vCPUs, summing to 17 h.", "The learned potential PET-OMat, finite-difference Hessian to precondition DFT's relaxation, 3 runs (192 atoms): 65 to 99 s each on 4 vCPUs (AMD EPYC), summing to 4.3 min.", "VASP, SCAN relaxation, unfinished (192 atoms, 4 k-points): 10 h on 32 vCPUs (AMD EPYC).", "VASP, SCAN relaxation, 2 runs (192 atoms, 2 k-points): 6.3 h (3 steps) and 7.3 h (6 steps) on 32 vCPUs (AMD EPYC).", "VASP, SCAN single point with band energies, unfinished (192 atoms, 4 k-points): 4.0 h on 32 vCPUs (Intel Xeon).", "VASP, SCAN single point with band energies (192 atoms, 12 k-points, bands at 25 k-points): 8.7 h on 32 vCPUs (Intel Xeon).", "Together these used 1764 vCPU-hours."]}}